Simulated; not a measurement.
{"formula": "TlCaMoCl6", "space_group": "P-31c", "property": "magnetocrystalline anisotropy and orbital moments", "method": {"name": "r²SCAN with spin–orbit coupling, in the projected form, by second variation", "program": "dft", "known_error": "On insulators with first-row d³ or high-spin d⁵ ions in our tests, it missed the measured anisotropy by up to 0.35 meV per magnetic atom. On eight of those in the DFT code, second variation missed by up to 0.13 meV, which was half of that crystal's measured value, and gave the wrong sign for one with a tiny anisotropy. r²SCAN has no unique form for spins that can tilt. On 60 random magnets with small cells, in the DFT code but with older PAW data and coarser k-meshes, the spin–orbit part in its multicollinear form, which we trust less, differed from the projected form's by a median of 21%, and had the other sign for 6. In the projected form, second variation came within 10% of self-consistent runs for 56 of the 58 of those that had both."}, "notes": ["These values belong to the calculated collinear order, which may well not be the real one, and another order would have others.", "Spin–orbit coupling is added to the collinear state by second variation. In r²SCAN the spin moments within atomic spheres are Mo ±2.09 μB. This calculation leaves out the U, so its moments and gap differ from the ground state's. Without spin–orbit coupling, and on a rough k-mesh, the gap is about 2.6 eV.", "With so heavy an element, second variation can be a third off a self-consistent result.", "With 4d and 5d ions we have set three insulators against measurements, whose sizes are uncertain by a factor of two or three. For SrRu₂O₆ and NaOsO₃ r²SCAN gave the measured easy axis, but a smaller size, by up to about five times, or fifteen with canting left out. For (NH₄)₂ReF₆, with rubidium standing in for its ammonium, it gave about twice the size that a powder's susceptibility suggests, and the other sign.", "The anisotropy is for 0 K, and includes the dipolar energy. We haven't tested the orbital moments against measurements.", "The remaining notes are on the crystal's structure and ground state.", "r²SCAN+U+rVV10 can choose the wrong magnetic order, or give one to a crystal that really has none."], "caution": "Some of these results are doubtful; see the notes after them.", "structure": {"cell": {"a": 6.798, "c": 13.36}, "sites": [["Tl", "2b", 0, 0, 0], ["Ca", "2c", "1/3", "2/3", 0.25], ["Mo", "2d", "2/3", "1/3", 0.25], ["Cl", "12i", 0.0276, 0.3818, 0.6415]], "relaxed_in": "r²SCAN+U+rVV10 (U = 2.7 eV on Mo)", "starting_structure": "a calculated one from the Alexandria database"}, "values": {"anisotropy_constant_MJ_per_m3": -0.054, "anisotropy_energy_meV_per_magnetic_atom": -0.091, "easy_plane_at_right_angles_to": "c", "direction_is_clear_of_the_known_error": false, "orbital_moments_μB": {"spins along c": {"Mo": -0.055}, "spins along [1 −1 0]": {"Mo": -0.056}}}, "ground_state": {"method": "r²SCAN+U+rVV10", "program": "dft", "energy_above_hull_meV_per_atom": 28, "magnetic_order": "antiferromagnetic"}, "notes_on_the_results": {"notes": ["In the calculated order, spins are parallel out to 6.80 Å, and opposed in all of the Mo–Mo pairs at 7.75 Å and in all at 10.31 Å. The real crystal's pattern can be another.", "The spins come out lying in the plane at right angles to c. Along c they cost 0.091 meV per magnetic atom more, so K = −0.054 MJ/m³. In our tests on insulators semilocal functionals have missed by as much as this K, so which direction is easiest is in some doubt.", "In meV per magnetic atom, the energy along [1 −1 0] less that along c is made of −0.079 from spin–orbit coupling in second variation and −0.012 from the dipolar fields between the atoms (without a sample's shape). Half the change in each element's spin–orbit energy is Tl −0.009, Ca +0.001, Mo −0.078, Cl +0.007. That splits what two elements cause together equally between them, and would add up to the first part if second order were exact.", "Orbital moments are means over a site's atoms, projected on orthogonalised (Löwdin) atomic orbitals, in second variation, and positive where parallel to the atom's spin.", "The dipolar part is summed over the spin density of the run without spin–orbit coupling. It leaves out each atom's field on itself, taking an atom to be all the points that lie nearest to it.", "In its projected form, r²SCAN sees the spin density only along the direction that is being tested, so a tilt of the spins away from that direction has no exchange field.", "The finest k-mesh has 256 points, with a smearing of 0.05 eV. The directions are compared by their free energies at that smearing. The PAW data and the cutoff, of 495 eV, are the defaults of the DFT code.", "The remaining notes are on the crystal's structure and ground state.", "The gap in r²SCAN+U+rVV10 may be too narrow, but a U on Mo or W can also open a gap in a crystal that is really a metal."]}, "run_times": {"this_property": ["r²SCAN single point (18 atoms, 32 k-points, spin-polarised): 20 s on 4 vCPUs (Intel Xeon).", "NumPy and SciPy, dipolar sum over the spin density: 20 s on 4 vCPUs (Intel Xeon).", "r²SCAN single point with force-theorem magnetic anisotropy, continued from the converged state, 2 runs (18 atoms, 32 k-points, spin-polarised): 54 s and 2.6 min (256-point k-mesh for the non-self-consistent bands) on 4 vCPUs (Intel Xeon).", "Together these used 17 vCPU-minutes."]}}